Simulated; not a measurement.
{"property": "XPS core-level shifts at a defect", "host": "cubic BN", "formula": "BN", "space_group": "F-43m", "defect": "Be on a site of B next to S on a site of N", "symbol": "Be_B–S_N(0)", "charge": 0, "series": ["Core-level shifts of Be in cubic BN", "Core-level shifts of S in cubic BN", "Core-level shifts of the host's atoms around a guest on a site of B next to S on a site of N in cubic BN"], "method": "Every value is calculated by DFT, and not measured, in the plane-wave PAW program VASP 6.6.1. The cell has 216 sites, on a lattice from r²SCAN in our DFT code, with one mean-value k-point, a cutoff of 410 eV and the PAW files B_GW, Be_GW, N and S_GW. The start is the lowest state of this charge in an earlier search of many sites, shapes and spins, in r²SCAN and HSE06. Its relaxation is in the meta-GGA r²SCAN, as a closed shell. That state's bonds, charges and core levels are used to choose at most three atoms, within 5.5 Å of the defect. On that structure, r²SCAN, the screened hybrid HSE06 and the GGA PBEsol give each one's binding energy as the difference of two total energies (ΔSCF), without and with a whole core hole. Its electron leaves the cell, the valence electrons relax, and the atoms and the other core electrons are held. The hole has no spin, and there is no spin–orbit coupling. Such an energy holds a constant of the PAW file, so only its shift is given, from a reference in the same supercell. Our own code aligns each cell with the perfect one by its far atoms' core levels, and takes out the potential of a charged defect's images, as Kumagai and Oba's point charges (Phys. Rev. B 89, 195205) in the crystal's calculated static permittivity. Bader charges are from critic2, with the smooth valence density summed in the whole density's basins, so they can differ from all-electron ones. The warm-ups start from neutral atoms' density, which in a charged cell draws a harmless warning from VASP's mixer (BRMIX).", "definitions": "A positive shift is to a higher binding energy. It's that between two peaks of one sample, with one Fermi level, in the limit of few defects. A defect that moves the Fermi level also moves all the peaks together, which isn't counted. A charged defect's own potential is counted, with no screening by free carriers or by a nearby defect of the other sign. The initial-state part is from the Kohn–Sham core level in the ground state, and the screening part is the rest, which is negative where the electrons screen the hole better than at the reference. The final state is the one that an SCF with a closed shell reached, and there are no satellites, widths or intensities. Few atoms lie beside a dilute defect, so a shift doesn't show that its peak could be seen. A small v is a vacancy.", "lab_check": "This method missed its lab check, whose mark was a mean miss of 25%. On 36 shifts of a host's atom with one or two known bonds changed, r²SCAN's mean miss was 0.63 eV, or 56% of the measured shifts' mean size (59% in HSE06 and 52% in PBEsol). Of the 34 that were measured at 0.3 eV or more, it gave 33 the right sign and 1 almost no shift, but it gave the smaller shift of Si–H in silicon the wrong sign. All are lines of O, C, Si, Ge or As, so no metal's line was checked, and none was measured at a lone defect in a bulk crystal. They are of the same bond at a surface, at an interface or in a film, where its strain, screening and charge differ. Our shift was too large in 13 of the 14 where our defect was charged (mostly O–H), and too small in 15 of the 22 where it was neutral. On 6 shifts between two forms of a guest, mostly in heavily doped or implanted samples, r²SCAN's mean miss was 2.55 eV (89%), with every sign right. Most of that miss is from two shifts in SiO₂ between forms of opposite charge, which it made about 2.5 times too large.", "known_error": "In our tests in r²SCAN, a cell about twice as large moved 35 shifts at 16 charged defects by a mean 0.02 eV (1.5% of their mean size) and at most 0.08, and 12 shifts at 6 neutral ones by a mean 0.04 eV (6%) and at most 0.15, at a deep defect in silicon. A cutoff of 600 eV with harder PAW files for the light elements moved 20 shifts by a mean 0.01 eV (0.7%). Like atoms' core levels in the perfect cells differ by up to 0.04 eV, and mostly by under 0.01, so a shift of under 0.1 eV means little. Searching 61 defects again, with three times the random moves, found a lower state at 7 of their 183 stable charges (4%).", "notes": ["For Be 1s, r²SCAN's initial-state shifts are rough, and so are its screening parts. The whole shifts aren't affected.", "In our tests on a few gas molecules, the frozen core of this PAW file for S made S 2p shifts about 6% larger than all-electron ΔSCF's in PySCF.", "In our test on one pair of gas molecules, the frozen core of this PAW file for B made the B 1s shift 7% larger than all-electron ΔSCF's in PySCF."], "lines": [{"line": "Be 1s", "atom": "Be1", "which": "the defect's own Be", "neighbours_in_r²SCAN": "3 N at 1.61 Å and 1 S at 1.85 Å", "Bader_charge_in_r²SCAN_e": 1.64, "against": "the line of Be_B(-1) in the same crystal", "shift_eV": {"r²SCAN": 0.81, "HSE06": 0.83, "PBEsol": 0.83}, "agreement_between_methods": "The three methods agree on the sign. They span 0.02 eV, or 2% of their mean size.", "parts_in_r²SCAN_eV": {"initial_state": 0.98, "screening": -0.17}, "alignment_and_images_included_in_r²SCAN_eV": 0.62, "reference_sites_in_r²SCAN": [{"neighbours": "4 N at 1.65 Å", "Bader_charge_e": 1.66}]}, {"line": "S 2p", "atom": "S2", "which": "the defect's own S", "neighbours_in_r²SCAN": "3 B at 1.77 Å and 1 Be at 1.85 Å", "Bader_charge_in_r²SCAN_e": -1.41, "against": "the line of S_N(+1) in the same crystal", "shift_eV": {"r²SCAN": -1.45, "HSE06": -1.47, "PBEsol": -1.43}, "agreement_between_methods": "The three methods agree on the sign. They span 0.04 eV, or 3% of their mean size.", "parts_in_r²SCAN_eV": {"initial_state": -1.56, "screening": 0.11}, "alignment_and_images_included_in_r²SCAN_eV": -0.53, "reference_sites_in_r²SCAN": [{"neighbours": "4 B at 1.78 Å", "Bader_charge_e": -1.38}]}, {"line": "B 1s", "atom": "B6", "which": "the B whose bonds the defect changes most, or one of several such, which is on or near a site of its own, 1.8 Å from the nearest part of the defect", "neighbours_in_r²SCAN": "3 N at 1.54 Å and 1 S at 1.77 Å", "Bader_charge_in_r²SCAN_e": 2.12, "against": "the line of B in the perfect crystal", "shift_eV": {"r²SCAN": -0.21, "HSE06": -0.21, "PBEsol": -0.2}, "agreement_between_methods": "The three methods agree on the sign. They span 0.01 eV, or 5% of their mean size.", "parts_in_r²SCAN_eV": {"initial_state": -0.02, "screening": -0.19}, "alignment_and_images_included_in_r²SCAN_eV": 0.09, "reference_sites_in_r²SCAN": [{"neighbours": "4 N at 1.56 Å", "Bader_charge_e": 2.19}]}], "structure_in_r²SCAN": {"shape": "One Be lies 0.30 Å from a 4-fold site of B, with 3 N at 1.61 Å and 1 S at 1.85 Å. One S lies on a 4-fold site of N, with 3 B at 1.77 Å and 1 Be at 1.85 Å. Those two atoms are 1.85 Å apart.", "largest_force_eV_per_Å": 0.02, "triplet_above_the_closed_shell_at_this_structure_and_k_point_eV": 5.47, "nearest_and_most_shifted_atoms": {"columns": "atom, x, y and z (Å from the defect's middle), Bader charge (e), and initial-state shift (eV; B 1s, Be 1s, N 1s and S 2p) from its own site in the perfect crystal, or for one of the defect's own atoms from its reference", "rows": ["Be1 -0.535 -0.535 -0.535 +1.64 +0.98", "S2 0.535 0.535 0.535 -1.41 -1.56", "N3 0.601 -1.342 -1.342 -2.24 -1.00", "N4 -1.342 0.601 -1.342 -2.24 -1.00", "N5 -1.342 -1.342 0.602 -2.24 -0.99", "B6 -0.477 1.564 1.564 +2.12 -0.02", "B7 1.564 -0.477 1.564 +2.12 -0.02", "B8 1.564 1.564 -0.477 +2.12 -0.02", "B9 -2.189 -0.340 -2.189 +2.20 -0.19", "B10 -2.189 -2.189 -0.340 +2.20 -0.19", "B11 -0.341 -2.189 -2.189 +2.20 -0.19", "B12 -0.384 1.449 -2.186 +2.20 -0.08", "B13 1.448 -0.384 -2.186 +2.20 -0.08", "B14 1.448 -2.186 -0.384 +2.20 -0.08", "B15 -2.186 1.449 -0.384 +2.20 -0.08", "B16 -2.186 -0.384 1.449 +2.20 -0.08", "N17 2.385 2.384 0.534 -2.19 +0.26", "N18 0.534 2.384 2.385 -2.19 +0.26", "N19 2.384 0.534 2.385 -2.19 +0.26", "B20 1.447 1.447 3.269 +2.19 +0.25", "B21 3.269 1.447 1.447 +2.19 +0.25"]}, "references": {"Be_B(-1)": "One Be lies on a 4-fold site of B, with 4 N at 1.65 Å.", "S_N(+1)": "One S lies on a 4-fold site of N, with 4 B at 1.78 Å."}, "primitive_cell_Å": ["1.8049 -1.8049 0.0000", "-1.8049 0.0000 -1.8049", "1.8049 1.8049 0.0000"], "supercell_matrix": [[-3, 0, 3], [-3, 0, -3], [-3, -6, -3]], "nearest_image_Å": 10.8}, "run_times": ["r²SCAN relaxation in VASP, with core levels and a triplet's single point, 3 runs (216 atoms): 248 to 294 s each on 16 vCPUs (AMD EPYC, Intel Xeon).", "r²SCAN relaxation of the perfect cell in VASP, with core levels (216 atoms): 154 s on 16 vCPUs (AMD EPYC).", "r²SCAN single point in VASP, and its Bader charges in critic2, 4 runs (216 atoms): 102 to 168 s each on 16 vCPUs (AMD EPYC).", "r²SCAN single points without a core hole and with each, in VASP, from a semilocal warm-up, 5 runs (216 atoms): 161 to 490 s each on 16 vCPUs (AMD EPYC, Intel Xeon).", "HSE06 single point without a core hole, in VASP, from a semilocal warm-up, 4 runs (216 atoms): 336 to 642 s each on 16 vCPUs (Intel Xeon).", "HSE06 single point with a core hole, in VASP, from a semilocal warm-up, 7 runs (216 atoms): 319 to 548 s each on 16 vCPUs (AMD EPYC, Intel Xeon).", "PBEsol single points without a core hole and with each, in VASP, from a semilocal warm-up, 5 runs (216 atoms): 98 to 206 s each on 16 vCPUs (AMD EPYC, Intel Xeon).", "PBEsol single point without a core hole, in VASP, from a semilocal warm-up (216 atoms): 150 s on 16 vCPUs (AMD EPYC)."]}